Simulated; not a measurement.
{"formula": "Mg2Ag5Ga2", "space_group": "C2/c", "property": "orbital make-up of the electronic states", "method": {"name": "r²SCAN, with Löwdin's projections of the states", "program": "our DFT code", "known_error": "In our tests on 61 crystals, our DFT code and VASP agreed within 0.05 eV on a centre and 1 point on a share nine times in ten, but another choice of orbitals often changes a share by 10 to 60% of itself, and typically moves a centre by 0.1 eV, or by 0.3 for an early metal's d and 0.7 for a metal's p."}, "notes": ["Our DFT code projects the states on free atoms' orbitals, made orthogonal by Löwdin's method, and our own script averages over energy, so counts and shares are approximate.", "A shell's centre is the mean energy of the middle 80% of its filled states, over all its element's atoms, and its marks are the means around their 10% and 90% points. Its count includes its share of the bonds, so a formally empty shell has one too.", "Energies are from the Fermi level, and states are counted down to −12 eV, or −17 for Ga 4s and Ga 4p. A shell may have gaps between its marks, so its centre is a mean and needn't be a level. Weight in a distant band can pull a mark far out, and the centre too.", "Densities of states are of both spins, and are converged to about 5%, except beside narrow peaks and in dips. Those at the Fermi level are averaged over about 0.1 eV, so beside a steep edge they take in its tail."], "caution": "Some of these results are doubtful; see the notes after them.", "values": {"filled_shells": {"Ag 4d": {"electrons_per_atom": 9.8, "centre_eV": -5.27, "lower_mark_eV": -6.3, "upper_mark_eV": -4.1}, "Ga 4s": {"electrons_per_atom": 1.5, "centre_eV": -6.44, "lower_mark_eV": -9.0, "upper_mark_eV": -1.6}, "Ga 4p": {"electrons_per_atom": 2.9, "centre_eV": -3.21, "lower_mark_eV": -6.7, "upper_mark_eV": -0.6}}, "states_at_the_fermi_level_per_eV_per_atom": 0.27, "mean_states_per_eV_per_atom_in_ranges_from_the_fermi_level": {"−1.5 to 0 eV": 0.29, "−0.3 to 0 eV": 0.26, "0 to 0.3 eV": 0.28, "0 to 1.5 eV": 0.26}, "shares_at_the_fermi_level_percent": {"Ga 4p": 39, "Ag 4d": 9, "Ga 4s": 6, "the rest": 46}, "states_at_the_fermi_level_per_eV_per_atom_of_its_element": {"Ag 4d": 0.041, "Ga 4s": 0.069, "Ga 4p": 0.47}}, "structure": {"cell": {"a": 12.074, "b": 10.749, "c": 5.022, "beta": 99.47}, "sites": [["Mg", "8f", 0.0962, 0.205, 0.0236], ["Ag", "4e", 0, 0.5586, 0.25], ["Ag", "8f", 0.0988, 0.0708, 0.4987], ["Ag", "8f", 0.2071, 0.4312, 0.0977], ["Ga", "8f", 0.1638, 0.3181, 0.5619]], "relaxed_in": "r²SCAN", "starting_structure": "a calculated one from the Alexandria database"}, "ground_state": {"method": "r²SCAN", "program": "our DFT code", "energy_above_hull_meV_per_atom": 50, "magnetic_order": "none"}, "notes_on_the_results": {"notes": ["Within 1.5 eV of the Fermi level the density of states, per eV and atom and averaged over about 0.1 eV, is highest (0.33) at the lower end of that range. Within 1.5 eV of the Fermi level it is lowest (0.24) at +0.45 eV.", "The rest of the states lies in shells that aren't named, such as most elements' outer s, or in no orbital, as between the atoms. At the Fermi level it is so large that the named shells are a poor description. Most metals' empty p shells aren't projected on, so their neighbours' counts and shares take in part of that weight.", "The remaining notes are on the crystal's structure and ground state.", "The crystal's relaxation moved far from the starting structure.", "The crystal's relaxation began in space group Cc with 18 atoms in the primitive cell, and ended within 0.03 Å of the higher symmetry of space group C2/c."]}, "run_times": {"this_property": ["Our DFT code, r²SCAN single point with density of states (18 atoms, 175 k-points, 1,053-point k-mesh for the density of states): 5.4 min on 16 vCPUs (Intel Xeon)."]}}